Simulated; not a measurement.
{"formula": "Rb2NaNbOF5", "space_group": "I4mm", "property": "orbital make-up of the electronic states", "method": {"name": "r²SCAN, with Löwdin's projections of the states", "program": "our DFT code", "known_error": "In our tests on 61 crystals, our DFT code and VASP agreed within 0.05 eV on a centre and 1 point on a share nine times in ten, but another choice of orbitals often changes a share by 10 to 60% of itself, and typically moves a centre by 0.1 eV, or by 0.3 for an early metal's d and 0.7 for a metal's p."}, "notes": ["Our DFT code projects the states on free atoms' orbitals, made orthogonal by Löwdin's method, and our own script averages over energy, so counts and shares are approximate.", "A shell's centre is the mean energy of the middle 80% of its filled states, over all its element's atoms, and its marks are the means around their 10% and 90% points. Its count includes its share of the bonds, so a formally empty shell has one too.", "What a shell has below the lowest energy that is counted, as in the 2s bands of N, O and F, is left out, so its count can be short.", "Energies are from the valence-band top, and states are counted down to −12 eV, or −17 for Rb 4p. A shell may have gaps between its marks, so its centre is a mean and needn't be a level. Weight in a distant band can pull a mark far out, and the centre too.", "The shares of the highest filled and the lowest empty state are means over any states that are degenerate with them. Those within 0.3 eV can differ, since a flatter band nearby can outweigh that state.", "The rest of the states lies in shells that aren't named, such as most elements' outer s, or in no orbital, as between the atoms. Most metals' empty p shells aren't projected on, so their neighbours' counts and shares take in part of that weight.", "These states are calculated without spin–orbit coupling, which would split Rb 4p.", "The remaining notes are on the crystal's structure and ground state.", "r²SCAN can choose the wrong magnetic order, or give one to a crystal that really has none."], "caution": "The crystal's structure or ground state is in some doubt; see the notes after the results.", "values": {"filled_shells": {"Rb 4p": {"electrons_per_atom": 6.0, "centre_eV": -11.97, "lower_mark_eV": -12.1, "upper_mark_eV": -11.8}, "Nb 4d": {"electrons_per_atom": 2.7, "centre_eV": -4.89, "lower_mark_eV": -7.6, "upper_mark_eV": 0.0}, "O 2p": {"electrons_per_atom": 4.8, "centre_eV": -4.68, "lower_mark_eV": -6.1, "upper_mark_eV": -4.5}, "F 2p": {"electrons_per_atom": 5.7, "centre_eV": -6.41, "lower_mark_eV": -7.5, "upper_mark_eV": -5.5}}, "shares_within_0.3_eV_of_the_valence_band_top_percent": {"Nb 4d": 80, "F 2p": 17, "the rest": 4}, "shares_within_0.3_eV_of_the_conduction_band_bottom_percent": {"Nb 4d": 69, "O 2p": 17, "F 2p": 7, "the rest": 7}, "shares_of_the_highest_filled_state_percent": {"Nb 4d": 80, "F 2p": 17, "the rest": 4}, "shares_of_the_lowest_empty_state_percent": {"Nb 4d": 67, "O 2p": 17, "F 2p": 7, "the rest": 8}}, "structure": {"cell": {"a": 6.135, "c": 8.543}, "sites": [["Rb", "4b", 0, 0.5, 0], ["Na", "2a", 0, 0, 0.2457], ["Nb", "2a", 0, 0, 0.765], ["O", "2a", 0, 0, 0.9728], ["F", "2a", 0, 0, 0.5152], ["F", "8c", 0.2377, 0.2377, 0.7389]], "relaxed_in": "r²SCAN", "starting_structure": "a calculated one from the Open Quantum Materials Database"}, "ground_state": {"method": "r²SCAN", "program": "our DFT code", "energy_above_hull_meV_per_atom": 5, "magnetic_order": "antiferromagnetic", "kind_of_order_is_decided_in_this_method": false}, "notes_on_the_results": {"notes": ["The highest energy at which Rb 4p holds most of the states is −11.78 eV, and the next band begins 3.80 eV above that.", "The remaining notes are on the crystal's structure and ground state.", "The magnetic order is undecided, since the lowest states are too close to rank with confidence.", "The gap depends on the order: in r²SCAN and on the same k-points, another state, with a net moment of 1.0 μB per formula unit, has a gap that is 0.06 eV narrower.", "Without a U, the gap in r²SCAN of a compound with moments on an open d shell can be several times too narrow."]}, "run_times": {"this_property": ["Our DFT code, r²SCAN single point with density of states (20 atoms, 48 k-points, 567-point k-mesh for the density of states, spin-polarised): 3.9 min on 16 vCPUs (Intel Xeon)."]}}